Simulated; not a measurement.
{"material": "amorphous Si₃₃Se₆₇", "nominal_atomic_percent": {"Se": 67.0, "Si": 33.0}, "how_its_cells_were_made": "A learned potential (a NEP) cooled 6 melts of about 100 atoms (starting temperature 1200 K) at 0.7 K/ps, under 0.3 GPa, and another, PET-MAD, annealed them. VASP, in r²SCAN+rVV10 without spin, then relaxed each glass's atoms and volume at 0 K. The melts were cooled under a load, which was chosen to bring six trial glasses near their measured densities. So fast a quench leaves more disorder than a real glass has, and the composition may really crystallise or unmix.", "cell": "Number 5 of 6. One cell's values scatter about the glass's.", "atoms_in_the_cell": {"Se": 67, "Si": 33}, "structure": {"method": "A learned potential's quench, last relaxed in r²SCAN+rVV10 by our DFT code.", "cubic_cell_side_angstrom": 14.647, "positions_angstrom": {"Se": [[14.43, 8.86, 14.39], [4.0, 12.4, 6.73], [8.03, 4.83, 12.44], [5.04, 7.02, 4.73], [8.62, 0.75, 4.93], [5.33, 2.33, 2.41], [3.59, 7.61, 8.35], [1.34, 12.51, 4.14], [2.36, 4.9, 10.55], [13.87, 5.45, 2.48], [10.78, 12.94, 3.2], [5.45, 1.91, 6.4], [11.09, 7.09, 0.3], [11.39, 10.22, 13.29], [2.58, 4.82, 3.16], [1.08, 2.31, 0.9], [12.51, 6.74, 11.67], [10.75, 2.61, 11.06], [2.53, 1.47, 4.32], [13.84, 3.74, 10.67], [8.38, 0.78, 1.47], [5.55, 3.4, 9.77], [6.96, 6.96, 9.47], [12.66, 3.95, 13.91], [8.05, 11.47, 5.19], [8.32, 8.06, 6.41], [8.06, 8.47, 12.68], [14.6, 7.12, 8.29], [5.24, 10.19, 10.43], [10.06, 13.85, 10.3], [2.04, 9.14, 5.37], [10.87, 13.3, 6.86], [7.58, 4.69, 4.31], [5.6, 13.77, 3.75], [7.58, 1.16, 11.92], [4.69, 6.94, 12.14], [1.26, 2.88, 7.53], [5.09, 10.3, 14.23], [1.29, 8.46, 11.43], [2.08, 5.63, 14.39], [7.53, 12.09, 12.44], [12.64, 10.01, 9.88], [10.3, 4.18, 2.1], [5.17, 14.06, 0.01], [13.62, 0.35, 9.25], [10.48, 13.38, 14.11], [14.0, 0.44, 5.44], [12.11, 2.9, 7.41], [13.61, 0.5, 13.19], [10.97, 6.8, 8.64], [4.74, 3.12, 13.18], [4.76, 10.68, 3.78], [7.08, 13.65, 8.02], [11.42, 9.68, 6.09], [13.7, 12.25, 1.01], [2.32, 1.42, 10.84], [0.06, 11.98, 12.19], [8.61, 2.38, 8.28], [2.81, 8.36, 1.83], [8.97, 10.71, 8.83], [12.38, 1.03, 1.82], [2.33, 13.88, 7.5], [5.62, 5.93, 1.09], [7.79, 11.68, 1.55], [8.43, 7.59, 2.59], [1.41, 10.71, 8.79], [11.16, 5.98, 5.03]], "Si": [[9.44, 5.75, 3.53], [5.01, 7.96, 10.09], [9.47, 13.28, 5.06], [1.54, 14.39, 5.42], [9.11, 1.28, 10.23], [2.96, 11.23, 5.07], [6.56, 6.38, 3.13], [12.44, 8.19, 13.45], [9.23, 10.14, 6.62], [3.38, 6.19, 1.52], [7.47, 0.93, 6.9], [3.71, 8.67, 3.88], [6.55, 3.19, 11.78], [12.45, 2.31, 9.59], [13.59, 2.08, 0.18], [1.06, 4.51, 1.48], [6.45, 10.09, 12.38], [4.79, 1.16, 4.32], [6.94, 6.7, 11.73], [9.32, 13.36, 1.46], [3.74, 3.19, 11.14], [9.22, 12.93, 8.42], [6.18, 0.29, 1.87], [12.52, 14.05, 0.23], [0.14, 10.31, 10.65], [6.4, 12.15, 14.42], [10.56, 7.61, 6.51], [14.0, 1.62, 7.36], [1.17, 3.12, 9.81], [13.52, 10.88, 13.84], [12.81, 7.77, 9.6], [1.62, 8.45, 9.18], [12.09, 5.19, 1.07]]}}, "density": {"method": "The volume that VASP's r²SCAN+rVV10 gave after the learned potential's quench.", "known_error": "It was about 4% under the measured density in 32 chalcogenide glasses and films.", "g_per_cm3": 3.29}, "thermal_conductivity": {"method": "Calculated by the harmonic theory of Allen and Feldman, in r²SCAN+rVV10 without spin, by our plane-wave PAW DFT code. That relaxed the cell's atoms again at its volume, to 0.003 eV/Å, and found its force constants by perturbation theory, at 300 eV and Γ. They were interpolated to 4×4×4 wavevectors, with the long-ranged forces of the Born charges. A mode's diffusivity sums its couplings to the others by the heat flux, and we gave that sum's delta function a Gaussian's standard deviation of 0.52 meV, which is four spacings of the lower half of the modes. The modes have Bose–Einstein statistics, and the structure is frozen at every temperature. Anharmonicity, the long free paths of sound waves, any electrons' heat and a film's interfaces are left out.", "known_error": "It usually reads low, and it failed its check on changes. For about 35 chalcogenide glasses and films at room temperature, it gave a median of about 0.75 of the measured value, and 0.6 to 1.15 for eight in ten. Most bulk selenides read about 0.7, as did Ge₂Sb₂Te₅, the best-measured film, while one laboratory's films and two Te-rich glasses mostly read high. It followed the changes among bulk Ge–Ga–Se glasses, but among like tellurides it did worse than assuming none. Other temperatures are unchecked, and many such glasses soften or crystallise below 600 K.", "at_300_k_w_per_m_k": 0.177, "along_x_y_and_z_at_300_k_w_per_m_k": [0.206, 0.188, 0.139], "by_temperature_w_per_m_k": {"100 K": 0.133, "150 K": 0.152, "200 K": 0.164, "250 K": 0.172, "300 K": 0.177, "400 K": 0.183, "500 K": 0.187, "600 K": 0.188}}, "dielectric_response": {"method": "Perturbation theory in r²SCAN+rVV10 by our DFT code, on one shifted k-point, with the ions' part from the harmonic modes at Γ. One soft mode can dominate that part in a cell.", "known_error": "These weren't checked against measurements, and defect levels in a quenched cell's gap can inflate them. In 99 chalcogenide cells the electronic constant was a median 6% above that of a method in VASP, and the static one 9%.", "electronic_dielectric_constant": 4.42, "static_dielectric_constant": 5.57, "mean_born_charges_e": {"Se": -1.09, "Si": 2.22}}, "run_times": ["r²SCAN+rVV10 relaxation, perturbation theory with a field and Allen–Feldman sums in our DFT code (100 atoms): 810 s on 16 vCPUs (AMD EPYC)."]}